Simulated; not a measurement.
{"formula": "Cu6AuZn2", "space_group": "C2/m", "property": "optical response and colour of a metal", "method": {"name": "r²SCAN", "program": "dft", "known_error": "In our tests on 21 metals, its reflectance near 633 nm missed the measured one by 4 percentage points in the median, but by 19 to 28 in copper, TiN and AuAl₂, and in an earlier test by 38 in VN."}, "notes": ["The spectrum is that of independent particles, without local fields or spin–orbit coupling. The free electrons' damping isn't calculated, but taken as 0.1 eV. The transitions between bands are smeared by 0.1 eV, and their lifetimes, which would smooth peaks and dips, are left out.", "A reflectance is a flat surface's at normal incidence, and the colour is that of its mirror reflection in daylight. They and ε are means over polarisations. The film is free-standing and has that mean ε, and the sunlight is AM1.5G. The sphere is far smaller than the wavelength, and a value for a range is a mean over photon energy.", "r²SCAN puts the filled d bands of Cu too high, so any transitions from them begin too low, in a true metal by some tenths of an eV.", "The lowest plasmon is taken as the first energy at which ε₁ rises through zero with an ε₂ under 2, or under 5 if that zero is sharp."], "values": {"unscreened_plasma_energy_of_free_electrons_eV": 8.45, "least_unscreened_plasma_energy_over_polarisations_eV": 8.24, "polarisation_of_plasmon_and_onset": "none, as they are those of the mean ε", "lowest_plasmon_eV": null, "interband_onset_eV": null, "reflectance_percent": {"450 nm": 47, "550 nm": 73, "633 nm": 91, "650 nm": 93}, "permittivity_at_633_nm": {"ε1": -14, "ε2": 2.7}, "interband_ε2": {"0.5 eV": 65, "0.75 eV": 16, "1 eV": 6.5, "1.25 eV": 3.7, "1.5 eV": 2.2, "2 eV": 2.0, "3 eV": 7.6, "5 eV": 5.2}, "plasmonic_quality_−ε1/ε2_at_633_nm": 5.3, "colour_CIELAB": {"L*": 89, "a*": 5, "b*": 23, "C*": 24}, "sunlight_absorbed_by_an_opaque_piece_percent": 17, "daylight_through_a_10_nm_film_percent": 53, "width_of_hyperbolic_range_eV": 0.0, "absorption_of_a_small_sphere_in_water_um2_per_um3": {"400 to 700 nm": 30, "700 to 1350 nm": 0.63}, "mean_interband_ε2_from_800_to_2500_nm": 12}, "structure": {"cell": {"a": 8.277, "b": 3.664, "c": 7.899, "beta": 108.61}, "sites": [["Cu", "4i", 0.0024, 0, 0.3424], ["Cu", "4i", 0.3361, 0, 0.1238], ["Cu", "4i", 0.3369, 0, 0.4486], ["Au", "2a", 0, 0, 0], ["Zn", "4i", 0.324, 0, 0.7642]], "relaxed_in": "r²SCAN", "starting_structure": "a calculated one from the Alexandria database"}, "ground_state": {"method": "r²SCAN", "program": "dft", "energy_above_hull_meV_per_atom": 11, "magnetic_order": "none"}, "notes_on_the_results": {"notes": ["The free electrons' plasma energy is 8.45 eV (8.9 at 10° from a, 8.2 at 29° from c and 8.2 along b). The mean ε₁ first rises through zero at 10.09 eV, but with an ε₂ of 2.0 that is too damped to count as a plasmon. With such a loss a zero counts only if its width is under a fifth of its energy, and this one's width is more than that energy. The mean ε has no plasmon up to 22 eV.", "Up to 8 eV, the mean ε₂ of the transitions between bands has a local peak of 8.1 at 3.4 eV. It is already over 1 at 0.3 eV, the lowest energy that is looked at, so no onset is given.", "The absorption of a small sphere of it in water has no strong, clear peak between 0.5 and 5 eV, but rises to 97 μm² per μm³ by 5 eV. The sphere's plasmon needs ε₁ near −3.5 and a small ε₂."]}, "run_times": {"this_property": ["r²SCAN single point with independent-particle optics (9 atoms, 576 k-points, 288-point k-mesh for the optics, 118 bands, k·p interpolation between the k-points): 2.9 min on 4 vCPUs (AMD EPYC)."]}}